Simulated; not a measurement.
{"formula": "CaIn2P2", "space_group": "P6_3/mmc", "property": "point defect", "of": {"defect": "Ca vacancy"}, "method": {"name": "HSE06 supercell at one k-point, with the atoms held where r²SCAN left them after a search in PBEsol, and corrected for its size", "program": "VASP 6.6.1, with our DFT code for the band gap and the permittivities, and pydefect 0.10.1 for the correction", "known_error": "This sort of defect wasn't checked systematically, but donors' levels deeper than 0.1 eV were 0.3 eV from measured ones on average, and anion vacancies' 0.5 eV."}, "notes": ["Charges from +2 to −2 were calculated, in a supercell of 70 atoms whose images lie 10.7 Å apart. There, at one mean-value k-point, away from Γ, VASP relaxed 15 defect structures with PBEsol, and then, with r²SCAN, the best at each charge that the defect held. A relaxation stops, often at its first step in the second functional, once it is predicted to gain under 4 meV more in the first or 8 meV in the second, and that gain is counted. One that runs out of steps may have up to 50 meV left. The size correction (after Kumagai and Oba) uses a static permittivity of 15.9 to 19.5 by axis.", "VASP then ran HSE06 on one of the defect's structures and on the perfect cell, with the atoms held. Those are the states that were stable in r²SCAN or might become so, and the hybrid hasn't tested any other charge. The valence-band top is the perfect cell's highest level, moved by r²SCAN's step from its k-point to the true top, and the gap of 1.1 eV is HSE06's by our DFT code."], "caution": "Some of these results are doubtful; see the notes after them.", "values": {"host_band_gap_eV": 1.12, "stable_charges": null, "transition_levels": [{"charges": "0/-1", "above_valence_band_eV": null, "below_conduction_band_eV": null}, {"charges": "-1/-2", "above_valence_band_eV": null, "below_conduction_band_eV": null}]}, "structure": {"cell": {"a": 4.048, "c": 17.479}, "sites": [["Ca", "2a", 0, 0, 0], ["In", "4f", "1/3", "2/3", 0.1701], ["P", "4f", "1/3", "2/3", 0.6027]], "relaxed_in": "r²SCAN", "starting_structure": "a measured one from the Crystallography Open Database"}, "ground_state": {"method": "r²SCAN", "program": "our DFT code", "energy_above_hull_meV_per_atom": 0, "magnetic_order": "none"}, "notes_on_the_results": {"notes": ["As the Fermi level rises through the gap, the defect's charge seems to go from 0 to −1, then −2. (0/−1) isn't settled: at a charge of 0, a further hole may well be held like the one before it, but this method can't show by how much. (−1/−2) isn't settled: at a charge of −1, its hole might trap itself in so polar a crystal, and no distortion that would trap it was calculated. It isn't known whether the defect can turn positive.", "Counting from the valence-band top, the study from r²SCAN's energies, in the same gap, has (0/−1) not settled; (−1/−2) not settled. Not all of that study's levels are settled.", "At a charge of −2, its 6 nearest P (at first 2.95 Å away) move by under 0.05 Å on average.", "The study in r²SCAN has these doubts, which the hybrid hasn't tested. Two or more of the vacancy's holes can bond the anions around it in many ways, and the search began from few of those. In our tests on cations' vacancies a wider one lowered some states by over 1 eV, and changed the stable charges of 25 of 38, mostly by adding a positive one low in the gap. So at the charges that hold that many holes the energy may be too high, and a stable charge or a level may be missing or wrong.", "The remaining notes are on the crystal's structure and ground state.", "At its size, the gap in r²SCAN is typically 20 to 40% too narrow, by our tests, and can be under half the real one."]}, "run_times": {"this_property": ["Our DFT code, r²SCAN single point (10 atoms, 72 k-points): 11 s on 4 vCPUs (Intel Xeon Platinum 8488C).", "Our DFT code, HSE06 single point with band energies (10 atoms, 98 k-points, bands at 3 k-points): 84 s on 16 vCPUs (AMD EPYC).", "Our DFT code, r²SCAN single point with band energies (10 atoms, 98 k-points, bands at 4 k-points): 9 s on 4 vCPUs (AMD EPYC).", "Our DFT code, r²SCAN DFPT Γ-point phonons, permittivity and Born charges with their ground state (10 atoms, 128 k-points, further k-points of its own for the field's response): 95 s on 16 vCPUs (Intel Xeon).", "pydefect, finite-size charge corrections, 14 runs: 2 to 4 s each on 4 vCPUs, summing to 36 s.", "Its runs, timed or not, include those on the perfect crystal, and the semilocal search for the defect's structures."]}}